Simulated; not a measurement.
{"formula": "RbLiNpBr5", "space_group": "C2/c", "property": "Mössbauer parameters", "of": {"nucleus": "237Np"}, "method": {"name": "r²SCAN", "program": "dft", "known_error": "In our tests its isomer shifts missed 6 measured ones by 6 mm/s on average, of a range of 92."}, "notes": ["The parameters are for atoms at rest. They are calculated with harder PAW data than usual. Velocities are for the γ ray of 59.54 keV. They are calculated without the U, on the structure and in the magnetic order that r²SCAN+U gave. The coupling is eQVzz, for the ground level's tabulated quadrupole moment Q of +3886 mb (Stone, IAEA, INDC(NDS)-0833, 2021).", "The isomer shift is against NpAl₂, from the density at the nucleus by a straight line that is fitted to the measured shifts of 6 sites. So few sites, of which only one is in a metal, make the known error itself unsure. The one of Np(VI) was missed by 16 mm/s when it was left out of the fit. We haven't compared this nucleus's calculated couplings with measured ones.", "Spin–orbit coupling is left out, which can move the gradients at and beside Np. In our tests it moved some heavy elements' by next to nothing, and Bi's in Bi₂Se₃ by over half.", "The gradients are those of the magnetic state, whose order, uneven filling of the orbitals or slight distortion can give a site a gradient or an asymmetry that the structure's symmetry forbids.", "The remaining notes are on the crystal's structure and ground state.", "The ground state's moments on neptunium are the spins alone, without the orbital moments that spin–orbit coupling brings. The real moments on neptunium, and their order, may be quite different, or they may vanish.", "With spin–orbit coupling a gap in r²SCAN+U is usually too narrow, so it needn't be nearer the real one than the gap without.", "r²SCAN+U can choose the wrong magnetic order, or give one to a crystal that really has none."], "caution": "The crystal's structure or ground state is in some doubt; see the notes after the results.", "values": {"sites": {"Np": {"isomer_shift_mm_per_s": 29, "quadrupole_coupling_mm_per_s": null}}}, "structure": {"cell": {"a": 9.379, "b": 12.943, "c": 10.592, "beta": 111.87}, "sites": [["Rb", "4e", 0, 0.3582, 0.25], ["Li", "4e", 0, 0.6909, 0.25], ["Np", "4a", 0, 0, 0], ["Br", "4e", 0, 0.0935, 0.25], ["Br", "8f", 0.1163, 0.2006, 0.6151], ["Br", "8f", 0.1875, 0.4269, 0.9341]], "relaxed_in": "r²SCAN+U (U = 1 eV on Np)", "starting_structure": "a calculated one from the Alexandria database"}, "ground_state": {"method": "r²SCAN+U", "program": "dft", "energy_above_hull_meV_per_atom": 42, "magnetic_order": "antiferromagnetic"}, "notes_on_the_results": {"notes": ["At Np the calculation gives a quadrupole coupling eQVzz of +25.49 mm/s, from Vzz = +13.0 at 68° to its shortest bond (to Br) and η = 0.67, with Vzz in 10²¹ V/m².", "No quadrupole coupling is given as a value, since the f shell may be partly filled, and this calculation can't be relied on for which of its orbitals are filled.", "No hyperfine field is given, since at Np it usually comes mostly from the 5f electrons' orbital moment, which needs spin–orbit coupling.", "The remaining notes are on the crystal's structure and ground state.", "The electrons with a U may settle in several states, and this is the lowest that a search found in this cell."]}, "run_times": {"this_property": ["r²SCAN single point, 2 runs (16 atoms, spin-polarised): 24 s (18 k-points) and 67 s (63 k-points) on 16 vCPUs (Intel Xeon).", "r²SCAN single point with electric field gradients (16 atoms, 63 k-points, spin-polarised, 800 eV cutoff): 5.3 min on 16 vCPUs (Intel Xeon).", "Together these used 1.8 vCPU-hours."]}}